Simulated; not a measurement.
{"formula": "LaAu2Zn4", "space_group": "Cmmm", "property": "electric field gradients and quadrupole couplings", "method": {"name": "r²SCAN", "program": "dft", "known_error": "These runs use's own PAW data, which differ from the ground state's."}, "notes": ["The gradients are for atoms at rest. Vzz is the tensor's principal value of largest size. A coupling is the size of eQVzz/h, for the isotope's tabulated quadrupole moment Q (Stone, IAEA, INDC(NDS)-0833, 2021). A site's number counts its element's sites in the structure's order.", "Spin–orbit coupling is left out, which can move the gradients at and beside Au. In our tests it moved some heavy elements' by next to nothing, and Bi's in Bi₂Se₃ by over half."], "caution": "Some of these results are doubtful; see the notes after them.", "structure": {"cell": {"a": 4.321, "b": 14.229, "c": 4.307}, "sites": [["La", "2a", 0, 0, 0], ["Au", "4j", 0, 0.4049, 0.5], ["Zn", "4i", 0, 0.3027, 0], ["Zn", "4j", 0, 0.1968, 0.5]], "relaxed_in": "r²SCAN", "starting_structure": "a calculated one from the Alexandria database"}, "values": {"sites": {"La": {"Vzz_1e21_V_per_m2": 8.57, "asymmetry": 0.24, "isotope": "139La", "quadrupole_coupling_size_MHz": 42.7, "highest_NQR_line_MHz": 9.1}, "Au": {"Vzz_1e21_V_per_m2": -14.4, "asymmetry": 0.14, "Vzz_axis": "along b (towards a neighbouring Au)", "isotope": "197Au", "quadrupole_coupling_size_MHz": 191, "highest_NQR_line_MHz": 95.6}, "Zn1": {"Vzz_1e21_V_per_m2": 2.45, "asymmetry": 0.99, "isotope": "67Zn", "quadrupole_coupling_size_MHz": 7.22, "highest_NQR_line_MHz": 1.91}, "Zn2": {"Vzz_1e21_V_per_m2": 2.69, "asymmetry": 0.78, "isotope": "67Zn", "quadrupole_coupling_size_MHz": 7.94, "highest_NQR_line_MHz": 2.18}}}, "ground_state": {"method": "r²SCAN", "program": "dft", "energy_above_hull_meV_per_atom": 44, "magnetic_order": "none"}, "notes_on_the_results": {"notes": ["By Löwdin's projections in the DFT code, Au's d orbitals hold 9.69 electrons, and dxy + dx²−y² − (dxz + dyz)/2 − dz² is 0.00, with z along the axis of Vzz. These counts move charge from anions to cations, so they compare only between sites with like neighbours, and to about 0.03 electron. A positive imbalance makes Vzz more positive, but uneven p orbitals, which aren't counted, often outweigh it.", "The gradient at Au is less sure than the known error says. Those of linear gold(I) were 11 to 38% too small, and those of square-planar gold(III) up to 1.9 mm/s off, most of all where the measured one is near zero.", "At La, Zn1 and Zn2, a coarser mesh of k-points may change the gradient by up to a quarter, or by 0.04 × 10²¹ V/m² where it is small.", "Where the asymmetry is near 1, Vzz's sign and axis say little.", "The remaining notes are on the crystal's structure and ground state.", "Another structure of this formula, one from Alexandria in space group P4_2/mnm, lies 29 meV per atom below the crystal."]}, "run_times": {"this_property": ["r²SCAN single point with electric field gradients (7 atoms, 3,200 k-points): 38 s on 4 vCPUs (Intel Xeon).", "r²SCAN single point with electric field gradients on a coarser k-mesh as a check (7 atoms, 1,536 k-points): 55 s on 4 vCPUs (Intel Xeon).", "r²SCAN single point (7 atoms, 672 k-points): 42 s on 4 vCPUs (Intel Xeon).", "Together these used 9.0 vCPU-minutes."]}}